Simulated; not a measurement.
{"formula": "Sc2MgAu4Al", "space_group": "R-3m", "property": "electric field gradients and quadrupole couplings", "method": {"name": "r²SCAN", "program": "dft", "known_error": "These runs use's own PAW data, which differ from the ground state's."}, "notes": ["The gradients are for atoms at rest. Vzz is the tensor's principal value of largest size. A coupling is the size of eQVzz/h, for the isotope's tabulated quadrupole moment Q (Stone, IAEA, INDC(NDS)-0833, 2021). A site's number counts its element's sites in the structure's order.", "Spin–orbit coupling is left out, which can move the gradients at and beside Au. In our tests it moved some heavy elements' by next to nothing, and Bi's in Bi₂Se₃ by over half."], "caution": "Some of these results are doubtful; see the notes after them.", "structure": {"cell": {"a": 4.668, "c": 22.854}, "sites": [["Sc", "6c", 0, 0, 0.2497], ["Mg", "3a", 0, 0, 0], ["Au", "6c", 0, 0, 0.1254], ["Au", "6c", 0, 0, 0.3782], ["Al", "3b", 0, 0, 0.5]], "relaxed_in": "r²SCAN", "starting_structure": "a calculated one from the Alexandria database"}, "values": {"sites": {"Sc": {"Vzz_1e21_V_per_m2": 0.42, "asymmetry": 0.0, "isotope": "45Sc", "quadrupole_coupling_size_MHz": 2.23, "highest_NQR_line_MHz": 0.479}, "Mg": {"Vzz_1e21_V_per_m2": -0.4, "asymmetry": 0.0, "isotope": "25Mg", "quadrupole_coupling_size_MHz": 1.93, "highest_NQR_line_MHz": 0.578}, "Au1": {"Vzz_1e21_V_per_m2": 1.28, "asymmetry": 0.0, "Vzz_axis": "along c (along its bonds to Mg and Sc)", "isotope": "197Au", "quadrupole_coupling_size_MHz": 17.0, "highest_NQR_line_MHz": 8.48}, "Au2": {"Vzz_1e21_V_per_m2": -7.45, "asymmetry": 0.0, "Vzz_axis": "along c (along its bonds to Al and Sc)", "isotope": "197Au", "quadrupole_coupling_size_MHz": 98.5, "highest_NQR_line_MHz": 49.3}, "Al": {"Vzz_1e21_V_per_m2": -0.29, "asymmetry": 0.0, "isotope": "27Al", "quadrupole_coupling_size_MHz": 1.03, "highest_NQR_line_MHz": 0.308}}}, "ground_state": {"method": "r²SCAN", "program": "dft", "energy_above_hull_meV_per_atom": 31, "magnetic_order": "none"}, "notes_on_the_results": {"notes": ["By Löwdin's projections in the DFT code, Au1's d orbitals hold 9.63 electrons, and dxy + dx²−y² − (dxz + dyz)/2 − dz² is −0.02, with z along the axis of Vzz; Au2's d orbitals hold 9.67 electrons, and dxy + dx²−y² − (dxz + dyz)/2 − dz² is +0.02, with z along the axis of Vzz. These counts move charge from anions to cations, so they compare only between sites with like neighbours, and to about 0.03 electron. A positive imbalance makes Vzz more positive, but uneven p orbitals, which aren't counted, often outweigh it.", "The gradient at Au1 and Au2 is less sure than the known error says. Those of linear gold(I) were 11 to 38% too small, and those of square-planar gold(III) up to 1.9 mm/s off, most of all where the measured one is near zero.", "At Sc, Mg and Al, a coarser mesh of k-points may change the gradient by up to a quarter, or by 0.04 × 10²¹ V/m² where it is small."]}, "run_times": {"this_property": ["r²SCAN single point with electric field gradients (8 atoms, 2,916 k-points): 60 s on 4 vCPUs (Intel Xeon).", "r²SCAN single point with electric field gradients on a coarser k-mesh as a check (8 atoms, 1,372 k-points): 30 s on 4 vCPUs (Intel Xeon).", "r²SCAN single point (8 atoms, 784 k-points): 22 s on 4 vCPUs (AMD EPYC).", "Together these used 7.5 vCPU-minutes."]}}